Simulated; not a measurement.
{"formula": "TiSnSe2", "space_group": "P6_3/mmc", "property": "plasma frequency and Fermi velocity", "method": {"name": "r²SCAN", "program": "The DFT code and BoltzTraP2 26.3.1", "known_error": "In our tests on 28 metals, its plasma frequencies missed the measured ones by 13% in the median and were mostly too high, most of all in the magnets Fe and FeSn, at 1.7 and 2.6 times the measured."}, "notes": ["BoltzTraP2 interpolated the bands from 1512 irreducible k-points. The sums over the Fermi surface are at 300 K, without spin–orbit coupling. The plasma frequency is Drude's, unscreened. All electrons are taken to have one mean free path λ, which isn't calculated. Correlations that make electrons heavier are left out.", "These are the figures of the magnetic order that is given, and can change much with that order.", "The remaining notes are on the crystal's structure and ground state.", "Without a U, r²SCAN can turn an insulating sulfide or selenide with moments into a metal, as r²SCAN did GaV₄S₈ in our tests, though most such metals had no gap in HSE06 either.", "r²SCAN can give a metal moments that are too large, or that the real one lacks, and can choose the wrong order."], "caution": "The crystal's structure or ground state is in some doubt; see the notes after the results.", "values": {"plasma_frequency_eV": 4.04, "rms_fermi_velocity_1e5_m_per_s": 5.92, "resistivity_times_mean_free_path_1e-16_ohm_m2": 22.3, "lowest_plasma_frequency_eV": 2.06, "highest_plasma_frequency_eV": 4.72, "resistivity_times_mean_free_path_along_best_axis_1e-16_ohm_m2": 16.7, "resistivity_times_mean_free_path_along_worst_axis_1e-16_ohm_m2": 67.5, "spin_polarisation_of_current_percent": -7}, "structure": {"cell": {"a": 3.501, "c": 18.027}, "sites": [["Ti", "2c", "1/3", "2/3", 0.25], ["Sn", "2a", 0, 0, 0], ["Se", "4e", 0, 0, 0.1623]], "relaxed_in": "r²SCAN", "starting_structure": "a calculated one from the Alexandria database"}, "ground_state": {"method": "r²SCAN", "program": "dft", "energy_above_hull_meV_per_atom": 85, "magnetic_order": "ferromagnetic", "kind_of_order_is_decided_in_this_method": false}, "notes_on_the_results": {"notes": ["The plasma frequency is 4.72 eV in the ab plane and 2.06 along c, with a root mean square of 4.04.", "The resistivity times λ is 16.7 × 10⁻¹⁶ Ω m² in the ab plane and 67.5 along c, with a harmonic mean of 22.3.", "The mean plasma frequency is 2.76 eV for the majority spin and 2.95 eV for the minority spin, which add in squares. In these sums the two spins have 0.36 and 0.07 states per eV and atom, with root-mean-square velocities of 4.42 and 10.7 × 10⁵ m/s. With one relaxation time, the current's spin polarisation is 7%, in favour of the minority spin.", "The remaining notes are on the crystal's structure and ground state.", "The magnetic order is undecided, since the lowest states are too close to rank with confidence."]}, "run_times": {"this_property": ["r²SCAN single point with band energies, 10 runs (8 atoms, 784 k-points, spin-polarised): from 11 s (bands at 42 k-points) to 60 s (bands at 320 k-points) on 16 vCPUs, summing to 5.0 min.", "BoltzTraP2, band interpolation and Boltzmann transport, 5 runs (8 atoms, 10 bands): from 10 s (42 irreducible k-points) to 25 s (1,512 irreducible k-points) on 4 vCPUs (AMD EPYC), summing to 75 s.", "Together these used 85 vCPU-minutes."]}}